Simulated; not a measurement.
{"series": "recombinative desorption, as the reaction changes (crystal: GaP; face: (001)-2×4 with mixed dimers; cover of the other sites: none; site: the two atoms of one dimer)", "what_changes": "the reaction", "about": "These values are gathered from the members' own records, and the series may have further members that aren't given here. A pair of members is compared in the methods that have both. The methods disagree on it if two put it in opposite orders, each by more than any stated margin, and it's otherwise too close to tell if one is within that margin. Signs are counted likewise. A percentage is null where the mean size is within the margin. Agreement between methods doesn't show that they're right.", "quantities": [{"quantity": "the largest rise on the whole way from the reactants to the products, any desorption included, in eV", "methods_and_checks": ["Plane-wave PAW DFT on slabs in VASP 6.6.1, with no zero-point terms. A learned potential proposed the structures, r²SCAN+rVV10 converged them, and any other method is a single point on those. This sort of step missed our check against measurements. Against 6 measured barriers to the desorption of H₂ from Si, Ge and diamond, and of HCl and HBr from Ge, with zero-point terms added and the lowest of our mechanisms for each, r²SCAN+rVV10 was off by 0.33 eV on average (15% of their mean size), and too high in 4. On the same structures the error was 0.34 eV (15%) in HSE06-D3(BJ), 0.43 eV (19%) in rev-vdW-DF2, 0.49 eV (21%) in RPBE. Of 8 differences over 0.3 eV between those cases, r²SCAN+rVV10 had the right sign in 8, and was off by 0.63 eV (39%) on average. Most of the references rest on desorption peaks with an assumed prefactor, and are uncertain by about 15%. The largest misses, on diamond, are each for one mechanism. These checks, and any counts of repeated searches, are from calculations in our DFT code, another code. On our DFT code's structures for 81 cases, VASP's barriers and energies differed from that code's by a mean 0.016 eV in r²SCAN+rVV10 (1.4% of their mean size), by 0.009 eV or less in HSE06-D3(BJ) and RPBE (under 1%), and by 0.031 eV in rev-vdW-DF2 (3%). In the 38 quickest of 64 cases that were repeated whole, r²SCAN+rVV10's values differed by a median 0.013 eV (1%). But three of those searches ended with another path or site, and had values up to fourfold, or 1.5 eV, apart. RPBE has no dispersion term, so can put a state that dispersion binds, as it does a large adsorbed molecule, far too high. The methods' agreement is therefore also counted without it."], "members": [{"member": "Cl* + H* → HCl(g), at the two atoms of one dimer (Ga–Cl and P–H)", "note": "No saddle was found.", "r²SCAN+rVV10": 1.71, "HSE06-D3(BJ)": 1.71, "rev-vdW-DF2": 1.52, "RPBE": 1.24}, {"member": "C₂H₅* + H* → C₂H₆(g), at the two atoms of one dimer (Ga–C₂H₅ and P–H)", "note": "Its own record lists a doubt.", "r²SCAN+rVV10": 1.54, "HSE06-D3(BJ)": 1.61, "rev-vdW-DF2": 1.52, "RPBE": 1.56}], "agreement": {"margin": 0.03, "all methods but RPBE": {"on_each_member's_sign": {"agree": 2, "disagree": 0}, "on_each_pair's_order": {"agree": 0, "disagree": 0, "too_close_to_tell": 1}}, "all methods": {"on_each_member's_sign": {"agree": 2, "disagree": 0}, "on_each_pair's_order": {"agree": 0, "disagree": 1}}, "HSE06-D3(BJ) against r²SCAN+rVV10": {"on_each_member's_sign": {"agree": 2, "disagree": 0}, "on_each_pair's_order": {"agree": 1, "disagree": 0}, "mean_difference": 0.035, "mean_absolute_difference_as_percent_of_the_mean_size": 2.2, "mean_absolute_difference_in_changes_between_members_as_percent_of_their_mean_size": 41.2}, "rev-vdW-DF2 against r²SCAN+rVV10": {"on_each_member's_sign": {"agree": 2, "disagree": 0}, "on_each_pair's_order": {"agree": 0, "disagree": 0, "too_close_to_tell": 1}, "mean_difference": -0.105, "mean_absolute_difference_as_percent_of_the_mean_size": 6.5, "mean_absolute_difference_in_changes_between_members_as_percent_of_their_mean_size": 100.0}, "RPBE against r²SCAN+rVV10": {"on_each_member's_sign": {"agree": 2, "disagree": 0}, "on_each_pair's_order": {"agree": 0, "disagree": 1}, "mean_difference": -0.225, "mean_absolute_difference_as_percent_of_the_mean_size": 15.1, "mean_absolute_difference_in_changes_between_members_as_percent_of_their_mean_size": 288.2}}}, {"quantity": "the reaction energy, in eV", "methods_and_checks": ["Plane-wave PAW DFT on slabs in VASP 6.6.1, with no zero-point terms. A learned potential proposed the structures, r²SCAN+rVV10 converged them, and any other method is a single point on those. This sort of step missed our check against measurements. Against 6 measured barriers to the desorption of H₂ from Si, Ge and diamond, and of HCl and HBr from Ge, with zero-point terms added and the lowest of our mechanisms for each, r²SCAN+rVV10 was off by 0.33 eV on average (15% of their mean size), and too high in 4. On the same structures the error was 0.34 eV (15%) in HSE06-D3(BJ), 0.43 eV (19%) in rev-vdW-DF2, 0.49 eV (21%) in RPBE. Of 8 differences over 0.3 eV between those cases, r²SCAN+rVV10 had the right sign in 8, and was off by 0.63 eV (39%) on average. Most of the references rest on desorption peaks with an assumed prefactor, and are uncertain by about 15%. The largest misses, on diamond, are each for one mechanism. These checks, and any counts of repeated searches, are from calculations in our DFT code, another code. On our DFT code's structures for 81 cases, VASP's barriers and energies differed from that code's by a mean 0.016 eV in r²SCAN+rVV10 (1.4% of their mean size), by 0.009 eV or less in HSE06-D3(BJ) and RPBE (under 1%), and by 0.031 eV in rev-vdW-DF2 (3%). In the 38 quickest of 64 cases that were repeated whole, r²SCAN+rVV10's values differed by a median 0.013 eV (1%). But three of those searches ended with another path or site, and had values up to fourfold, or 1.5 eV, apart. RPBE has no dispersion term, so can put a state that dispersion binds, as it does a large adsorbed molecule, far too high. The methods' agreement is therefore also counted without it."], "members": [{"member": "Cl* + H* → HCl(g), at the two atoms of one dimer (Ga–Cl and P–H)", "r²SCAN+rVV10": 1.71, "HSE06-D3(BJ)": 1.71, "rev-vdW-DF2": 1.52, "RPBE": 1.24}, {"member": "C₂H₅* + H* → C₂H₆(g), at the two atoms of one dimer (Ga–C₂H₅ and P–H)", "note": "Its own record lists a doubt.", "r²SCAN+rVV10": 0.2, "HSE06-D3(BJ)": 0.22, "rev-vdW-DF2": 0.11, "RPBE": -0.3}], "agreement": {"margin": 0.03, "all methods but RPBE": {"on_each_member's_sign": {"agree": 2, "disagree": 0}, "on_each_pair's_order": {"agree": 1, "disagree": 0}}, "all methods": {"on_each_member's_sign": {"agree": 1, "disagree": 1}, "on_each_pair's_order": {"agree": 1, "disagree": 0}}, "HSE06-D3(BJ) against r²SCAN+rVV10": {"on_each_member's_sign": {"agree": 2, "disagree": 0}, "on_each_pair's_order": {"agree": 1, "disagree": 0}, "mean_difference": 0.01, "mean_absolute_difference_as_percent_of_the_mean_size": 1.0, "mean_absolute_difference_in_changes_between_members_as_percent_of_their_mean_size": 1.3}, "rev-vdW-DF2 against r²SCAN+rVV10": {"on_each_member's_sign": {"agree": 2, "disagree": 0}, "on_each_pair's_order": {"agree": 1, "disagree": 0}, "mean_difference": -0.14, "mean_absolute_difference_as_percent_of_the_mean_size": 14.7, "mean_absolute_difference_in_changes_between_members_as_percent_of_their_mean_size": 6.6}, "RPBE against r²SCAN+rVV10": {"on_each_member's_sign": {"agree": 1, "disagree": 1}, "on_each_pair's_order": {"agree": 1, "disagree": 0}, "mean_difference": -0.485, "mean_absolute_difference_as_percent_of_the_mean_size": 50.8, "mean_absolute_difference_in_changes_between_members_as_percent_of_their_mean_size": 2.0}}}]}